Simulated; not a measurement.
{"formula": "Cs2InSb", "space_group": "Amm2", "property": "band gap", "method": {"name": "HSE06, without phonons or spin–orbit coupling, but for the values that name the coupling", "program": "dft", "known_error": "In our tests on 27 semiconductors to which it gave under 1 eV, HSE06 missed the measured gap by 0.2 eV on average."}, "notes": ["HSE06's band edges were sought on its k-mesh, at points where the ground state's bands lie at or near their edges, and where its own levels pointed to a narrower gap. So a place that symmetry doesn't fix is usually taken from those bands, and is only rough.", "The change that spin–orbit coupling makes to the gap is from HSE06 made self-consistent with it.", "In our tests on 16 gaps under 4 eV, HSE06 with the coupling was 0.2 eV narrower than measured on average, and it can be 1 eV narrower in an ionic crystal.", "Coordinates of k are in the reciprocal axes of the conventional cell."], "structure": {"cell": {"a": 4.6, "b": 5.828, "c": 14.31}, "sites": [["Cs", "2a", 0, 0, 0], ["Cs", "2b", 0.5, 0, 0.3003], ["In", "2a", 0, 0, 0.7075], ["Sb", "2b", 0.5, 0, 0.5843]], "relaxed_in": "r²SCAN+rVV10", "starting_structure": "a calculated one from the Alexandria database"}, "values": {"band_gap_eV": 0.59, "gap_type": "direct", "valence_top_at": "near k = (0, 0.53, 0)", "conduction_bottom_at": "near k = (0, 0.53, 0)", "least_direct_gap_eV": 0.59, "band_gap_with_spin_orbit_eV": 0.49, "least_direct_gap_with_spin_orbit_eV": 0.49}, "ground_state": {"method": "r²SCAN+rVV10", "program": "dft", "energy_above_hull_meV_per_atom": 86, "band_gap_eV": 0.36, "band_gap_with_spin_orbit_eV": 0.27, "magnetic_order": "none"}, "notes_on_the_results": {"notes": ["The coupling changes the ground state's gap by at most a third, and on average narrows its direct gaps by under a third of the least one, so the bands are taken not to be inverted by it."]}, "run_times": {"this_property": ["HSE06 single point with band energies, 2 runs (4 atoms): 6 s (90 k-points, bands at 6 k-points) and 16 s (48 k-points, bands at 5 k-points) on 16 vCPUs.", "HSE06+SOC single point with band energies, 3 runs (4 atoms, 48 k-points): from 37 s (bands at 2 k-points) to 1.9 min (bands at 7 k-points) on 16 vCPUs, summing to 3.2 min.", "Together these used 58 vCPU-minutes."]}}